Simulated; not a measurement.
{"formula": "Ac2PtZn3", "space_group": "Pmm2", "property": "electric field gradients and quadrupole couplings", "method": {"name": "r²SCAN", "program": "dft", "known_error": "These runs use's own PAW data, which differ from the ground state's."}, "notes": ["The gradients are for atoms at rest. Vzz is the tensor's principal value of largest size. A coupling is the size of eQVzz/h, for the isotope's tabulated quadrupole moment Q (Stone, IAEA, INDC(NDS)-0833, 2021). A site's number counts its element's sites in the structure's order.", "Spin–orbit coupling is left out, which can move the gradients at and beside Pt. In our tests it moved some heavy elements' by next to nothing, and Bi's in Bi₂Se₃ by over half."], "caution": "Some of these results are doubtful; see the notes after them.", "structure": {"cell": {"a": 4.165, "b": 4.526, "c": 7.874}, "sites": [["Ac", "1a", 0, 0, 0], ["Ac", "1b", 0, 0.5, 0.4682], ["Pt", "1c", 0.5, 0, 0.3179], ["Zn", "1c", 0.5, 0, 0.6545], ["Zn", "1d", 0.5, 0.5, 0.1444], ["Zn", "1d", 0.5, 0.5, 0.8125]], "relaxed_in": "r²SCAN", "starting_structure": "a calculated one from the Alexandria database"}, "values": {"sites": {"Ac1": {"Vzz_1e21_V_per_m2": -10.2, "asymmetry": 0.88}, "Ac2": {"Vzz_1e21_V_per_m2": -14.4, "asymmetry": 0.68}, "Pt": {"Vzz_1e21_V_per_m2": 37.0, "asymmetry": 0.16, "Vzz_axis": "along a"}, "Zn1": {"Vzz_1e21_V_per_m2": 9.13, "asymmetry": 0.06, "isotope": "67Zn", "quadrupole_coupling_size_MHz": 26.9, "highest_NQR_line_MHz": 8.08}, "Zn2": {"Vzz_1e21_V_per_m2": 8.22, "asymmetry": 0.13, "isotope": "67Zn", "quadrupole_coupling_size_MHz": 24.2, "highest_NQR_line_MHz": 7.25}, "Zn3": {"Vzz_1e21_V_per_m2": 7.76, "asymmetry": 0.27, "isotope": "67Zn", "quadrupole_coupling_size_MHz": 22.9, "highest_NQR_line_MHz": 6.77}}}, "ground_state": {"method": "r²SCAN", "program": "dft", "energy_above_hull_meV_per_atom": 8, "magnetic_order": "none"}, "notes_on_the_results": {"notes": ["By Löwdin's projections in the DFT code, Pt's d orbitals hold 9.10 electrons, and dxy + dx²−y² − (dxz + dyz)/2 − dz² is −0.01, with z along the axis of Vzz. These counts move charge from anions to cations, so they compare only between sites with like neighbours, and to about 0.03 electron. A positive imbalance makes Vzz more positive, but uneven p orbitals, which aren't counted, often outweigh it.", "The gradient at Pt is what is left of large parts that cancel.", "At Ac1, Ac2, Zn1, Zn2 and Zn3, a coarser mesh of k-points may change the gradient by up to a quarter, or by 0.04 × 10²¹ V/m² where it is small.", "We haven't compared a gradient at Ac1, Ac2 and Pt with measurement, so the known error doesn't cover it.", "Where the asymmetry is near 1, Vzz's sign and axis say little."]}, "run_times": {"this_property": ["r²SCAN single point with electric field gradients (6 atoms, 2,548 k-points): 57 s on 4 vCPUs (Intel Xeon).", "r²SCAN single point with electric field gradients on a coarser k-mesh as a check (6 atoms, 1,274 k-points): 30 s on 4 vCPUs (Intel Xeon).", "r²SCAN single point (6 atoms, 630 k-points): 71 s on 4 vCPUs (Intel Xeon).", "Together these used 11 vCPU-minutes."]}}